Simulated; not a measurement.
{"formula": "LuMo6S8", "space_group": "R-3", "property": "electric field gradients and quadrupole couplings", "method": {"name": "r²SCAN", "program": "dft", "known_error": "In our tests on 74 crystals, 83 quadrupole couplings of various elements lay typically 10% from the measured ones, and within 25% four times in five, though small ones can be far off."}, "notes": ["The gradients are for atoms at rest. Vzz is the tensor's principal value of largest size. A coupling is the size of eQVzz/h, for the isotope's tabulated quadrupole moment Q (Stone, IAEA, INDC(NDS)-0833, 2021). A site's number counts its element's sites in the structure's order.", "Spin–orbit coupling is left out, which can move the gradients at and beside Lu. In our tests it moved some heavy elements' by next to nothing, and Bi's in Bi₂Se₃ by over half."], "caution": "Some of these results are doubtful; see the notes after them.", "structure": {"cell": {"a": 9.124, "c": 11.222}, "sites": [["Lu", "3a", 0, 0, 0], ["Mo", "18f", 0.0187, 0.1759, 0.4015], ["S", "6c", 0, 0, 0.2355], ["S", "18f", 0.0032, 0.6209, 0.7484]], "relaxed_in": "r²SCAN", "starting_structure": "a calculated one from the Materials Project"}, "values": {"sites": {"Lu": {"Vzz_1e21_V_per_m2": -26.4, "asymmetry": 0.0, "isotope": "175Lu", "quadrupole_coupling_size_MHz": 2232, "highest_NQR_line_MHz": 478}, "Mo": {"Vzz_1e21_V_per_m2": 3.86, "asymmetry": 0.65, "isotope": "95Mo", "quadrupole_coupling_size_MHz": 2.05, "highest_NQR_line_MHz": 0.575}, "S1": {"Vzz_1e21_V_per_m2": 1.51, "asymmetry": 0.0, "Vzz_axis": "along c (towards a neighbouring Lu)", "isotope": "33S", "quadrupole_coupling_size_MHz": 2.54, "highest_NQR_line_MHz": 1.27}, "S2": {"Vzz_1e21_V_per_m2": -3.84, "asymmetry": 0.19, "Vzz_axis": "at 56° to its shortest bond (to Mo)", "isotope": "33S", "quadrupole_coupling_size_MHz": 6.44, "highest_NQR_line_MHz": 3.24}}}, "ground_state": {"method": "r²SCAN", "program": "dft", "energy_above_hull_meV_per_atom": 0, "magnetic_order": "none"}, "notes_on_the_results": {"notes": ["By Löwdin's projections, S1's p orbital along the axis of Vzz holds 1.49 electrons, and the two across it 1.53 each on average; S2's p orbital along the axis of Vzz holds 1.57 electrons, and the two across it 1.49 each on average. These counts move charge from anions to cations, so they compare only between sites with like neighbours, and to about 0.03 electron. In our tests an imbalance of under 0.2 electron followed the gradient poorly.", "At Lu and Mo, a coarser mesh of k-points may change the gradient by up to a quarter, or by 0.04 × 10²¹ V/m² where it is small.", "The remaining notes are on the crystal's structure and ground state.", "The ground state's Fermi level lies about 0.2 eV below a gap of about 1.1 eV, with 1 hole between them for every 15 atoms."]}, "run_times": {"this_property": ["r²SCAN single point with electric field gradients, 2 runs (15 atoms): 11 s (432 k-points) and 14 s (686 k-points) on 16 vCPUs (AMD EPYC).", "r²SCAN single point (15 atoms, 432 k-points): 25 s on 16 vCPUs (AMD EPYC).", "Together these used 13 vCPU-minutes."]}}